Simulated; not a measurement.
{"material": "amorphous SiO₂/largely crystalline HfO₂ with an oxide layer of 75% La and 25% Lu", "family": "dipole layers between amorphous silica and largely crystalline hafnia", "design": {"dopant": "Lu", "codopant": "La", "share": 75}, "added_cations_1e14_per_cm2": {"La": 5.44, "Lu": 1.81}, "method": "Learned potentials made this structure. NEP89 quenched the two films, and PET-MAD relaxed them, and then, with every mass set to 25 u, melted the middle of the stack at 5000 K, held it at 3200 K for 4.5 ps, cooled it to 1400 K in 9 ps and then to 100 K, and relaxed it. r²SCAN at 500 eV (PAW, Γ point, dipole correction) then relaxed it for up to 12 steps, towards 0.12 eV/Å. Atoms tagged 0 stayed where the potentials put them, and those tagged 2 moved as one body. The undoped stacks' and crystalline oxides' values were calculated beforehand in the DFT code, with the same PAW files. A threshold shift is the vacuum step of a blank, which is the same stack with a layer of HfO₂, less this stack's.", "check_against_measurements": "This method missed its check: for six elements, differences between mean shifts were 0.32 V off, where 0.25 was allowed and predicting no change gives 0.44. That supports a large change's direction, and not its size. The other quantities are unchecked. No measured shift was compared for Lu.", "limits": "There is no silicon channel, gate metal or fixed charge, and the layer was put at the interface by hand. The potentials have no explicit long-range electrostatics. PET-MAD's energies favour large dipoles more than r²SCAN's do, so it probably exaggerates differences between layers. The slab's free faces can set its gap. The melt's height is fixed by an assumed volume for each oxide, which the added thickness mostly repeats.", "note": "This is one small glass. Its step scatters from glass to glass by 0.6 to 1.2 V, depending on the layer, so only the mean of many is a prediction. A state's shares are as the DFT code divides it among the atoms, and another division would give other shares.", "zero_of_the_shifts": "The blank only adds HfO₂ to HfO₂, which should shift nothing, yet its vacuum step lies 0.26 ± 0.05 V from that of the stack with no layer, for an unknown cause. So the zero of these shifts is unsure by about that much, and those from the blank were mostly more negative than the measured ones.", "threshold_shift_of_all_cells_V": {"mean": -0.518, "standard_error": 0.065, "cells": 128, "mean_from_the_stack_with_no_layer": -0.254}, "r2SCAN": {"vacuum_step_hafnia_less_silica_eV": -2.583, "slab_gap_eV": 2.695, "highest_filled_state_shares": {"O": 0.94, "Si": 0.03, "Hf": 0.0, "La": 0.01, "Lu": 0.02}, "lowest_empty_state_shares": {"O": 0.43, "Si": 0.0, "Hf": 0.48, "La": 0.09, "Lu": 0.0}, "threshold_shift_V": 0.975, "largest_force_left_eV_per_angstrom": 0.067, "dopants": {"La": {"effective_coordination_number": 5.54, "oxygen_bond_angstrom": 2.414, "share_of_its_oxygens_on_Si": 0.52, "share_of_its_oxygens_on_Hf": 0.66}, "Lu": {"effective_coordination_number": 5.33, "oxygen_bond_angstrom": 2.188, "share_of_its_oxygens_on_Si": 0.45, "share_of_its_oxygens_on_Hf": 0.55}}, "Si_O_Si_bridges": 39, "oxygens_on_one_Si": 18, "O_O_bonds": 0}, "structure_from_the_learned_potentials": {"cell_angstrom": [10.5, 10.5, 29.0], "elements": "O O O Si O Si O Si O O O Si Si O Si O Si O O Si O O O Si Si O O O Si Si O Si O Si O Si O Si O Si O O Si O Si O O O O Si O O O O O O O O O O Si O Si O Si O O O O O Si O Hf Hf O Hf O O O O O O Hf O Hf Hf O Hf O Hf O O O O O Hf Hf Hf O O Hf O Hf O O O O Hf Hf O O O Hf O O O Hf O O Hf O O O Hf O O O O O O Hf O Hf O O O Hf O O Hf O O Hf O O O O La O O La O O O O La Lu O La O Lu La O La", "tags": "11101001101000111110100100000011100101010110010010110101001111001000111022211212212212111122111211121212112121212212112221222121211121221212122111111111111111111111", "positions_angstrom": [[2.466, 5.706, 9.789], [1.96, 3.632, 13.671], [2.063, 10.015, 10.039], [3.048, 6.274, 8.4], [5.878, 5.961, 9.836], [3.704, 4.766, 5.935], [3.866, 1.414, 7.445], [5.618, 9.775, 10.884], [1.931, 1.091, 12.825], [5.513, 8.206, 5.32], [6.241, 4.234, 11.777], [8.765, 9.824, 6.253], [5.03, 0.634, 8.262], [2.208, 0.648, 5.496], [0.149, 8.835, 15.108], [4.764, 0.264, 9.816], [5.649, 7.302, 8.958], [7.977, 2.248, 12.544], [8.292, 1.683, 9.869], [8.962, 6.721, 6.444], [4.656, 1.905, 12.354], [8.94, 5.704, 7.724], [10.147, 10.12, 5.408], [2.271, 4.771, 11.077], [7.987, 1.631, 8.239], [7.657, 6.452, 5.473], [0.04, 3.918, 8.881], [5.44, 9.821, 7.37], [5.764, 9.775, 5.763], [8.961, 4.293, 8.52], [4.599, 9.576, 12.094], [8.594, 2.66, 14.013], [2.544, 2.523, 9.414], [3.611, 1.467, 5.845], [2.461, 5.691, 5.332], [4.88, 3.487, 12.32], [8.666, 0.412, 7.442], [1.276, 2.145, 13.844], [1.766, 6.825, 7.579], [0.765, 10.164, 9.11], [6.324, 6.992, 7.517], [8.116, 4.555, 9.882], [1.546, 5.24, 13.754], [6.371, 1.542, 8.312], [6.106, 6.777, 5.912], [10.206, 2.349, 13.935], [8.414, 3.063, 7.59], [5.112, 5.533, 5.509], [10.112, 9.154, 9.605], [1.471, 6.856, 5.97], [6.127, 8.534, 9.922], [9.489, 0.234, 11.851], [4.819, 0.511, 5.168], [1.873, 5.815, 12.277], [8.879, 8.308, 6.849], [4.843, 4.076, 13.868], [3.632, 4.993, 7.555], [3.628, 3.132, 5.522], [9.893, 8.467, 13.775], [0.318, 1.301, 9.28], [8.242, 1.092, 11.394], [7.001, 10.461, 11.378], [1.202, 9.896, 5.915], [1.726, 8.403, 5.435], [7.019, 5.315, 10.8], [1.096, 9.805, 7.519], [4.09, 7.516, 8.598], [7.354, 10.024, 5.436], [7.601, 6.438, 11.808], [1.104, 3.605, 11.054], [0.972, 2.777, 9.561], [10.402, 6.494, 5.702], [4.184, 9.244, 23.398], [9.44, 9.239, 23.41], [5.33, 0.491, 23.832], [0.208, 7.614, 18.471], [1.631, 4.08, 20.182], [0.404, 2.239, 22.013], [1.725, 7.51, 20.198], [5.656, 5.743, 22.013], [5.326, 3.994, 23.827], [4.417, 1.954, 18.552], [4.18, 5.74, 23.397], [8.186, 2.239, 21.827], [3.111, 9.134, 19.635], [1.521, 0.491, 22.295], [6.985, 3.879, 20.162], [9.447, 5.607, 15.727], [6.973, 9.914, 17.152], [8.214, 5.686, 19.635], [0.407, 9.241, 22.015], [8.181, 5.742, 21.826], [2.153, 0.504, 19.959], [9.427, 3.948, 19.617], [8.243, 4.213, 14.433], [1.516, 7.49, 22.291], [5.248, 0.554, 17.396], [2.932, 2.474, 19.702], [6.921, 7.543, 20.046], [2.89, 0.496, 23.771], [8.477, 0.676, 16.795], [0.083, 7.485, 23.825], [2.954, 5.808, 19.675], [5.326, 7.491, 23.828], [1.827, 8.928, 18.057], [7.042, 2.04, 17.93], [8.144, 0.491, 23.788], [3.637, 3.529, 15.386], [4.181, 2.24, 23.4], [3.975, 7.258, 18.75], [2.929, 5.737, 21.808], [9.528, 5.957, 17.969], [1.517, 3.989, 22.293], [2.935, 9.252, 21.81], [4.736, 1.881, 15.785], [5.661, 9.244, 22.018], [8.204, 2.251, 19.617], [4.152, 4.22, 19.721], [2.886, 3.992, 23.766], [9.438, 2.236, 23.41], [0.401, 5.738, 22.01], [0.114, 7.546, 16.224], [8.141, 7.492, 23.783], [6.772, 3.992, 22.309], [0.083, 3.988, 23.827], [9.433, 9.238, 18.288], [2.934, 2.239, 21.809], [7.742, 6.635, 15.654], [2.887, 7.493, 23.76], [1.813, 2.695, 18.025], [8.168, 9.06, 19.806], [7.416, 0.432, 20.172], [9.435, 5.737, 23.409], [4.783, 9.84, 18.97], [8.14, 3.99, 23.783], [8.19, 9.249, 21.827], [0.406, 4.151, 18.269], [0.087, 0.488, 23.83], [4.045, 9.862, 16.351], [6.776, 0.492, 22.312], [3.711, 4.142, 11.434], [5.66, 2.241, 22.019], [6.771, 7.492, 22.31], [1.603, 5.855, 18.127], [9.469, 7.407, 20.06], [1.757, 9.188, 15.03], [6.875, 5.571, 18.179], [9.332, 8.532, 11.552], [2.576, 5.557, 14.956], [4.367, 4.614, 16.785], [6.178, 7.552, 17.241], [9.618, 1.528, 18.248], [5.053, 7.273, 15.335], [8.031, 1.678, 15.187], [0.06, 5.65, 14.105], [3.825, 0.114, 14.114], [2.994, 1.118, 10.908], [10.237, 3.93, 16.466], [6.471, 5.934, 13.937], [10.026, 10.2, 15.865], [5.654, 3.815, 18.272], [2.923, 7.437, 16.261], [2.09, 1.819, 15.261], [1.353, 0.566, 17.174]]}, "structure_after_r2SCAN": {"cell_angstrom": [10.5, 10.5, 29.0], "elements": "O O O Si O Si O Si O O O Si Si O Si O Si O O Si O O O Si Si O O O Si Si O Si O Si O Si O Si O Si O O Si O Si O O O O Si O O O O O O O O O O Si O Si O Si O O O O O Si O Hf Hf O Hf O O O O O O Hf O Hf Hf O Hf O Hf O O O O O Hf Hf Hf O O Hf O Hf O O O O Hf Hf O O O Hf O O O Hf O O Hf O O O Hf O O O O O O Hf O Hf O O O Hf O O Hf O O Hf O O O O La O O La O O O O La Lu O La O Lu La O La", "tags": "11101001101000111110100100000011100101010110010010110101001111001000111022211212212212111122111211121212112121212212112221222121211121221212122111111111111111111111", "positions_angstrom": [[2.55, 5.646, 9.802], [2.079, 3.381, 13.632], [2.203, 10.114, 9.949], [3.048, 6.274, 8.4], [5.856, 5.933, 9.833], [3.704, 4.766, 5.935], [3.866, 1.414, 7.445], [5.7, 9.716, 10.833], [2.076, 0.902, 12.737], [5.513, 8.206, 5.32], [6.26, 4.146, 11.733], [8.765, 9.824, 6.253], [5.03, 0.634, 8.262], [2.208, 0.648, 5.496], [0.569, 8.702, 14.96], [4.811, 0.24, 9.826], [5.648, 7.278, 8.946], [8.071, 2.197, 12.511], [8.326, 1.679, 9.855], [8.962, 6.721, 6.444], [4.846, 1.7, 12.317], [8.94, 5.704, 7.724], [10.147, 10.12, 5.408], [2.413, 4.593, 11.003], [7.987, 1.631, 8.239], [7.657, 6.452, 5.473], [0.04, 3.918, 8.881], [5.44, 9.821, 7.37], [5.764, 9.775, 5.763], [8.961, 4.293, 8.52], [4.78, 9.347, 12.075], [8.747, 2.441, 13.976], [2.527, 2.622, 9.253], [3.611, 1.467, 5.845], [2.461, 5.691, 5.332], [4.97, 3.293, 12.299], [8.666, 0.412, 7.442], [1.418, 1.891, 13.804], [1.766, 6.825, 7.579], [0.849, 10.176, 9.104], [6.324, 6.992, 7.517], [8.11, 4.52, 9.871], [1.722, 4.986, 13.692], [6.371, 1.542, 8.312], [6.106, 6.777, 5.912], [10.34, 2.086, 13.922], [8.414, 3.063, 7.59], [5.112, 5.533, 5.509], [10.25, 9.115, 9.617], [1.471, 6.856, 5.97], [6.208, 8.51, 9.845], [9.539, 0.179, 11.825], [4.819, 0.511, 5.168], [2.256, 5.586, 12.299], [8.879, 8.308, 6.849], [4.875, 3.856, 13.84], [3.632, 4.993, 7.555], [3.628, 3.132, 5.522], [10.383, 8.336, 13.599], [0.336, 1.284, 9.287], [8.302, 1.038, 11.348], [7.072, 10.42, 11.321], [1.202, 9.896, 5.915], [1.726, 8.403, 5.435], [7.002, 5.268, 10.763], [1.096, 9.805, 7.519], [4.09, 7.516, 8.598], [7.354, 10.024, 5.436], [7.624, 6.348, 11.791], [1.154, 3.515, 11.047], [0.967, 2.769, 9.512], [10.402, 6.494, 5.702], [4.634, 9.112, 23.154], [9.89, 9.107, 23.166], [5.78, 0.359, 23.588], [0.674, 7.471, 18.296], [2.062, 3.924, 19.948], [0.854, 2.107, 21.77], [2.152, 7.347, 19.972], [6.106, 5.61, 21.769], [5.776, 3.861, 23.583], [4.955, 1.756, 18.484], [4.63, 5.608, 23.153], [8.636, 2.107, 21.583], [3.581, 8.948, 19.419], [1.971, 0.359, 22.052], [7.396, 3.753, 19.926], [9.727, 5.465, 15.595], [7.63, 9.698, 17.393], [8.613, 5.591, 19.385], [0.857, 9.108, 21.771], [8.632, 5.61, 21.582], [2.58, 0.366, 19.702], [9.85, 3.852, 19.426], [8.447, 3.962, 14.524], [1.966, 7.357, 22.048], [5.771, 0.408, 17.241], [3.399, 2.333, 19.468], [7.37, 7.43, 19.805], [3.34, 0.363, 23.527], [8.917, 0.551, 16.656], [0.533, 7.353, 23.581], [3.396, 5.628, 19.437], [5.776, 7.359, 23.585], [2.353, 8.75, 17.838], [7.484, 1.905, 17.709], [8.594, 0.359, 23.545], [3.71, 3.306, 15.436], [4.631, 2.108, 23.156], [4.432, 7.103, 18.587], [3.379, 5.605, 21.564], [9.958, 5.82, 17.774], [1.968, 3.857, 22.049], [3.385, 9.119, 21.566], [4.903, 1.702, 15.8], [6.111, 9.112, 21.774], [8.63, 2.179, 19.417], [4.605, 4.063, 19.552], [3.337, 3.86, 23.522], [9.888, 2.104, 23.166], [0.851, 5.606, 21.766], [0.482, 7.425, 16.07], [8.591, 7.359, 23.539], [7.222, 3.859, 22.065], [0.533, 3.856, 23.584], [10.174, 9.288, 18.286], [3.384, 2.106, 21.565], [8.086, 6.568, 15.463], [3.337, 7.361, 23.517], [2.356, 2.622, 17.733], [8.597, 9.003, 19.494], [7.86, 0.345, 19.974], [9.886, 5.605, 23.165], [5.215, 9.692, 18.753], [8.59, 3.858, 23.539], [8.64, 9.116, 21.583], [0.82, 4.002, 18.052], [0.538, 0.356, 23.586], [4.975, 9.501, 16.07], [7.226, 0.36, 22.068], [3.771, 3.741, 11.305], [6.11, 2.109, 21.775], [7.221, 7.36, 22.066], [2.022, 5.709, 17.923], [9.858, 7.288, 19.796], [2.18, 9.058, 14.966], [7.287, 5.428, 17.924], [9.411, 8.482, 11.516], [2.638, 5.272, 14.993], [4.574, 4.441, 16.736], [6.526, 7.486, 17.024], [10.078, 1.518, 18.03], [5.338, 6.889, 15.195], [8.147, 1.361, 15.062], [0.218, 5.446, 13.906], [4.1, -0.076, 14.001], [3.057, 1.26, 10.828], [10.632, 3.791, 16.275], [6.693, 5.619, 13.881], [10.38, 10.042, 15.699], [6.056, 3.674, 18.03], [3.287, 7.182, 16.076], [2.252, 1.553, 15.198], [1.649, 0.376, 17.188]]}, "run_times": ["melt and quench of 2 cells with the learned potential PET-MAD, 64 runs (164 atoms): 2,238 to 6,788 s each on 4 vCPUs (AMD EPYC, Intel Xeon).", "r²SCAN relaxation, 128 runs (164 atoms): 142 to 1,430 s each on 16 vCPUs (AMD EPYC, Intel Xeon).", "HSE06 single point, 4 runs (164 atoms): 454 to 847 s each on 16 vCPUs (AMD EPYC, Intel Xeon)."]}